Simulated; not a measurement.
{"formula": "FeCrIrO6", "space_group": "P-31c", "property": "electric field gradients and quadrupole couplings", "method": {"name": "r²SCAN+U (U = 2.5 eV on Fe and 1 eV on Cr)", "program": "dft", "known_error": "These runs use the DFT code's usual PAW data, as the ground state did."}, "notes": ["The gradients are for atoms at rest. Vzz is the tensor's principal value of largest size. A coupling is the size of eQVzz/h, for the isotope's tabulated quadrupole moment Q (Stone, IAEA, INDC(NDS)-0833, 2021).", "Spin–orbit coupling is left out, which can move the gradients at and beside Ir. In our tests it moved some heavy elements' by next to nothing, and Bi's in Bi₂Se₃ by over half.", "The gradients are those of the magnetic state, whose order, uneven filling of the orbitals or slight distortion can give a site a gradient or an asymmetry that the structure's symmetry forbids. Where it makes a site's atoms differ, the largest is given. An NQR line leaves out the hyperfine field of that order, which would split it.", "The gradient at Ir depends on how its open d shell is filled, which spin–orbit coupling, left out here, can change. In our tests on four salts of Fe with nearly degenerate d orbitals, the splittings were mostly 1.6 to 3 times too large.", "The remaining notes are on the crystal's structure and ground state.", "The magnetic orders were compared without spin–orbit coupling, which is strong on Ir, and can change which is lowest.", "r²SCAN+U can choose the wrong magnetic order, or give one to a crystal that really has none."], "caution": "Some of these results are doubtful; see the notes after them.", "values": {"sites": {"Fe": {"Vzz_1e21_V_per_m2": -0.06, "asymmetry": 0.0}, "Cr": {"Vzz_1e21_V_per_m2": 0.82, "asymmetry": 0.0, "isotope": "53Cr", "quadrupole_coupling_size_MHz": 2.96, "highest_NQR_line_MHz": 1.48}, "Ir": {"Vzz_1e21_V_per_m2": 1.92, "asymmetry": 0.0, "Vzz_axis": "along c", "isotope": "191Ir", "quadrupole_coupling_size_MHz": 37.9, "highest_NQR_line_MHz": 19.0}, "O": {"Vzz_1e21_V_per_m2": 6.24, "asymmetry": 0.92, "isotope": "17O", "quadrupole_coupling_size_MHz": 3.86, "highest_NQR_line_MHz": 1.03}}}, "structure": {"cell": {"a": 4.92, "c": 8.798}, "sites": [["Fe", "2b", 0, 0, 0], ["Cr", "2c", "1/3", "2/3", 0.25], ["Ir", "2d", "2/3", "1/3", 0.25], ["O", "12i", 0.0012, 0.3429, 0.6285]], "relaxed_in": "r²SCAN+U (U = 2.5 eV on Fe and 1 eV on Cr)", "starting_structure": "a calculated one from the Alexandria database"}, "ground_state": {"method": "r²SCAN+U", "program": "dft", "energy_above_hull_meV_per_atom": 90, "magnetic_order": "ferrimagnetic"}, "notes_on_the_results": {"notes": ["By Löwdin's projections in the DFT code, Ir's d orbitals hold 6.66 electrons, and dxy + dx²−y² − (dxz + dyz)/2 − dz² is −0.02, with z along the axis of Vzz. These counts move charge from anions to cations, so they compare only between sites with like neighbours, and to about 0.03 electron. A positive imbalance makes Vzz more positive, but uneven p orbitals, which aren't counted, often outweigh it.", "The gradient at Ir is less sure than the known error says.", "At Fe, Cr and O, a coarser mesh of k-points may change the gradient by up to a quarter, or by 0.04 × 10²¹ V/m² where it is small.", "Where the asymmetry is near 1, Vzz's sign and axis say little.", "The remaining notes are on the crystal's structure and ground state.", "The Cr ions lie on a symmetry axis and, by a rough count from the net moment, may have their d level partly filled, and no run started from a Jahn–Teller distortion that alternates from ion to ion. So r²SCAN+U could have missed a gap that needs such a distortion, or an order of the orbitals or charges.", "The electrons with a U may settle in several states, and this is the lowest that a search found in this cell.", "The crystal comes out as a metal with its U, which suits insulators: a U favours moments, and an order of charges or orbitals that would open a gap can be missed.", "Spin–orbit coupling takes the ground state's density of states at the Fermi level from 0.11 to 0.16 per eV per atom."]}, "run_times": {"this_property": ["r²SCAN+U single point with electric field gradients (18 atoms, 1,296 k-points, spin-polarised): 1.8 min on 16 vCPUs (Intel Xeon).", "r²SCAN+U single point with electric field gradients on a coarser k-mesh as a check (18 atoms, 600 k-points, spin-polarised): 2.8 min on 4 vCPUs (Intel Xeon).", "r²SCAN+U single point (18 atoms, 768 k-points, spin-polarised): 58 s on 16 vCPUs (AMD EPYC).", "Together these used 56 vCPU-minutes."]}}